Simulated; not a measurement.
{"formula": "CH8N10", "space_group": "P-1", "property": "electric field gradients and quadrupole couplings", "method": {"name": "r²SCAN+rVV10", "program": "dft", "known_error": "In our tests on 74 crystals, 83 quadrupole couplings of various elements lay typically 10% from the measured ones, and within 25% four times in five, though small ones can be far off."}, "notes": ["The gradients are for atoms at rest. Vzz is the tensor's principal value of largest size. A coupling is the size of eQVzz/h, for the isotope's tabulated quadrupole moment Q (Stone, IAEA, INDC(NDS)-0833, 2021). A site's number counts its element's sites in the structure's order.", "Our tests had no ²H, and no ¹⁴N in a molecule. Where water or a CH₃, NH₃ or NH₄ group turns, a measured coupling is an average, and can be far smaller.", "The remaining notes are on the crystal's structure and ground state.", "In a crystal of molecules, the gap in r²SCAN+rVV10 was typically 35 to 45% narrower than by G₀W₀ in our tests."], "caution": "Some of these results are doubtful; see the notes after them.", "values": {"sites": {"C": {"Vzz_1e21_V_per_m2": 2.58, "asymmetry": 0.07}, "H1": {"Vzz_1e21_V_per_m2": 2.66, "asymmetry": 0.26, "isotope": "2H", "quadrupole_coupling_size_MHz": 0.184, "highest_NQR_line_MHz": 0.15}, "H2": {"Vzz_1e21_V_per_m2": 3.1, "asymmetry": 0.2, "isotope": "2H", "quadrupole_coupling_size_MHz": 0.214, "highest_NQR_line_MHz": 0.171}, "H3": {"Vzz_1e21_V_per_m2": 3.55, "asymmetry": 0.18, "isotope": "2H", "quadrupole_coupling_size_MHz": 0.245, "highest_NQR_line_MHz": 0.195}, "H4": {"Vzz_1e21_V_per_m2": 3.5, "asymmetry": 0.16, "isotope": "2H", "quadrupole_coupling_size_MHz": 0.242, "highest_NQR_line_MHz": 0.191}, "H5": {"Vzz_1e21_V_per_m2": 3.1, "asymmetry": 0.2, "isotope": "2H", "quadrupole_coupling_size_MHz": 0.214, "highest_NQR_line_MHz": 0.171}, "H6": {"Vzz_1e21_V_per_m2": 3.25, "asymmetry": 0.17, "isotope": "2H", "quadrupole_coupling_size_MHz": 0.225, "highest_NQR_line_MHz": 0.178}, "H7": {"Vzz_1e21_V_per_m2": 3.13, "asymmetry": 0.2, "isotope": "2H", "quadrupole_coupling_size_MHz": 0.217, "highest_NQR_line_MHz": 0.173}, "H8": {"Vzz_1e21_V_per_m2": 3.25, "asymmetry": 0.15, "isotope": "2H", "quadrupole_coupling_size_MHz": 0.225, "highest_NQR_line_MHz": 0.177}, "N1": {"Vzz_1e21_V_per_m2": -10.9, "asymmetry": 0.59, "Vzz_axis": "at 77° to the line to its nearest atom, an H", "isotope": "14N", "quadrupole_coupling_size_MHz": 5.39, "highest_NQR_line_MHz": 4.84}, "N2": {"Vzz_1e21_V_per_m2": -12.1, "asymmetry": 0.84, "Vzz_axis": "at 66° to the line to its nearest atom, an H", "isotope": "14N", "quadrupole_coupling_size_MHz": 5.98, "highest_NQR_line_MHz": 5.73}, "N3": {"Vzz_1e21_V_per_m2": -8.07, "asymmetry": 0.39, "Vzz_axis": "at 90° to the line to its nearest atom, an H", "isotope": "14N", "quadrupole_coupling_size_MHz": 3.99, "highest_NQR_line_MHz": 3.38}, "N4": {"Vzz_1e21_V_per_m2": -10.7, "asymmetry": 0.54, "Vzz_axis": "at 85° to the line to its nearest atom, an H", "isotope": "14N", "quadrupole_coupling_size_MHz": 5.27, "highest_NQR_line_MHz": 4.67}, "N5": {"Vzz_1e21_V_per_m2": -8.44, "asymmetry": 0.47, "Vzz_axis": "at 54° to its shortest bond (to N)", "isotope": "14N", "quadrupole_coupling_size_MHz": 4.17, "highest_NQR_line_MHz": 3.62}, "N6": {"Vzz_1e21_V_per_m2": -8.7, "asymmetry": 0.42, "Vzz_axis": "at 54° to its shortest bond (to N)", "isotope": "14N", "quadrupole_coupling_size_MHz": 4.3, "highest_NQR_line_MHz": 3.68}, "N7": {"Vzz_1e21_V_per_m2": -8.95, "asymmetry": 0.39, "Vzz_axis": "at 54° to its shortest bond (to N)", "isotope": "14N", "quadrupole_coupling_size_MHz": 4.42, "highest_NQR_line_MHz": 3.74}, "N8": {"Vzz_1e21_V_per_m2": -11.2, "asymmetry": 0.9, "Vzz_axis": "at 64° to the line to its nearest atom, an H", "isotope": "14N", "quadrupole_coupling_size_MHz": 5.52, "highest_NQR_line_MHz": 5.38}, "N9": {"Vzz_1e21_V_per_m2": -8.66, "asymmetry": 0.43, "Vzz_axis": "at 53° to its shortest bond (to N)", "isotope": "14N", "quadrupole_coupling_size_MHz": 4.28, "highest_NQR_line_MHz": 3.67}, "N10": {"Vzz_1e21_V_per_m2": -8.28, "asymmetry": 0.51, "Vzz_axis": "at 54° to its shortest bond (to N)", "isotope": "14N", "quadrupole_coupling_size_MHz": 4.09, "highest_NQR_line_MHz": 3.59}}}, "structure": {"cell": {"a": 6.068, "b": 7.525, "c": 8.459, "alpha": 70.12, "beta": 85.81, "gamma": 69.84}, "sites": [["C", "2i", 0.0318, 0.2267, 0.4507], ["H", "2i", 0.0235, 0.7606, 0.7882], ["H", "2i", 0.1651, 0.0911, 0.8158], ["H", "2i", 0.2154, 0.3044, 0.7359], ["H", "2i", 0.224, 0.6311, 0.4277], ["H", "2i", 0.3199, 0.6238, 0.6226], ["H", "2i", 0.3459, 0.9674, 0.2455], ["H", "2i", 0.3625, 0.0891, 0.5625], ["H", "2i", 0.3731, 0.191, 0.1996], ["N", "2i", 0.0887, 0.1647, 0.3176], ["N", "2i", 0.1225, 0.2234, 0.7169], ["N", "2i", 0.1898, 0.6683, 0.5333], ["N", "2i", 0.1955, 0.1809, 0.5684], ["N", "2i", 0.1972, 0.6757, 0.9881], ["N", "2i", 0.274, 0.8132, 0.0036], ["N", "2i", 0.284, 0.5097, 0.1163], ["N", "2i", 0.3288, 0.0807, 0.2909], ["N", "2i", 0.409, 0.7321, 0.142], ["N", "2i", 0.4148, 0.5444, 0.2118]], "relaxed_in": "r²SCAN+rVV10", "starting_structure": "a measured one from the Crystallography Open Database"}, "ground_state": {"method": "r²SCAN+rVV10", "program": "dft", "energy_above_hull_meV_per_atom": 244, "magnetic_order": "none"}, "notes_on_the_results": {"notes": ["By Löwdin's projections, N1's p orbital along the axis of Vzz holds 1.66 electrons, and the two across it 1.16 each on average; N2's p orbital along the axis of Vzz holds 1.79 electrons, and the two across it 1.17 each on average; N8's p orbital along the axis of Vzz holds 1.76 electrons, and the two across it 1.18 each on average. These counts move charge from anions to cations, so they compare only between sites with like neighbours, and to about 0.03 electron. In our tests such counts followed large changes of a gradient, but not always those of about 10%.", "Where the asymmetry is near 1, Vzz's sign and axis say little.", "The remaining notes are on the crystal's structure and ground state.", "Its volume ends 6% smaller than in the measured structure from which it began. The calculation leaves out thermal and zero-point expansion."]}, "run_times": {"this_property": ["r²SCAN+rVV10 single point with electric field gradients (38 atoms, 120 k-points): 14 s on 16 vCPUs (AMD EPYC).", "r²SCAN+rVV10 single point (38 atoms, 120 k-points): 25 s on 16 vCPUs (AMD EPYC).", "Together these used 10 vCPU-minutes."]}}